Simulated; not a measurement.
{"formula": "MgMnPd2", "space_group": "P4/mmm", "property": "altermagnetism and spin splitting", "method": {"name": "r²SCAN", "program": "dft", "known_error": "Its classing of a given order agreed with a second analysis for all 137 antiferromagnets in our tests, so it is as sure as the calculated order and structure."}, "notes": ["The remaining notes are on the crystal's structure and ground state.", "r²SCAN can give a metal moments that are too large, or that the real one lacks, and can choose the wrong order."], "values": {"is_altermagnet": false, "largest_spin_moment_within_a_sphere_μB": 4.2}, "structure": {"cell": {"a": 4.541, "c": 2.962}, "sites": [["Mg", "1a", 0, 0, 0], ["Mn", "1c", 0.5, 0.5, 0], ["Pd", "2e", 0, 0.5, 0.5]], "relaxed_in": "r²SCAN", "starting_structure": "a calculated one from the Open Quantum Materials Database"}, "ground_state": {"method": "r²SCAN", "program": "dft", "energy_above_hull_meV_per_atom": 21, "magnetic_order": "antiferromagnetic"}, "notes_on_the_results": {"notes": ["In the calculated order, spins are opposed in all of the Mn–Mn pairs at 2.96 Å. The real crystal's pattern can be another.", "It isn't an altermagnet, since a translation takes one spin's atoms to the other's, which makes the two spins' bands the same at every k-point. None of the orders that were searched is one.", "The remaining notes are on the crystal's structure and ground state.", "The crystal's relaxation began in space group Cmmm with 4 atoms in the primitive cell, and ended within 0.03 Å of the higher symmetry of space group P4/mmm."]}}